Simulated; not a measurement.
{"formula": "Si2BAs", "space_group": "I-42d", "property": "surface energy and band edges", "of": {"face": "(0 0 1)", "terminations": ["2 Si, with BAs at 1.25 Å beneath it as cut", "BAs, with 2 Si at 1.26 Å beneath it as cut"]}, "method": {"name": "r²SCAN on a slab, with HSE06 for the band edges that are marked so", "program": "dft", "known_error": "In our tests on ten faces, ionisation energies were on average 0.4 eV off in HSE06 and 0.8 in r²SCAN, and up to 1.1 and 1.7 too low (MgO), and seven faces' affinities 0.3 and 0.4 eV off on average, and up to 0.9 and 1.2; the surface energy is untested."}, "notes": ["The band edges given are the crystal's own.", "Broken Si–B and Si–As bonds may be left dangling, and a face that rebonds can have a far lower energy and other band edges.", "The surface stress is rough: in our test on one face of a metal, it went from 0.8 to 1.9 N/m with the mesh and the thickness.", "The cut breaks 7.7 Si–As (2.39 Å) and 7.7 Si–B (2.03 Å) bonds per nm², for the two new faces together.", "The slab's two sides differ, so its energy and stress are their means, and any pair of numbers is in the order of the terminations.", "The slab is bare and stoichiometric. A learned potential (PET-OMat) chose its cut and starting positions, from which r²SCAN relaxed it, with its middle held. A reconstruction may have been missed."], "caution": "Some of these results are doubtful; see the notes after them.", "values": {"mean_surface_energy_J_per_m2": 1.64, "ionisation_energy_eV": [5.05, 5.12], "electron_affinity_eV": [4.79, 4.85], "ionisation_energy_hse06_eV": [5.36, 5.19], "electron_affinity_hse06_eV": [4.73, 4.56], "work_function_eV": [5.2, 5.26], "mean_tensile_surface_stress_averaged_over_directions_N_per_m": 1.5, "outer_atoms_move_out_from_slab_middle_A": [{"Si": {"least": -0.53, "greatest": 0.1}}, {"B": -0.49, "As": 0.17}]}, "structure": {"cell": {"a": 5.085, "c": 10.043}, "sites": [["Si", "8d", 0.188, 0.25, 0.125], ["B", "4a", 0, 0, 0], ["As", "4b", 0, 0, 0.5]], "relaxed_in": "r²SCAN", "starting_structure": "a calculated one from the Alexandria database", "slab": {"atoms": 32, "thickness_A": 20.1, "surface_cell": {"a": 5.08, "b": 5.08, "gamma": 90.0}}}, "ground_state": {"method": "r²SCAN", "program": "dft", "energy_above_hull_meV_per_atom": 20, "magnetic_order": "none"}, "notes_on_the_results": {"notes": ["Relaxing forms new B–As bonds of 2.08 Å.", "The slab has next to no gap, because its faces have states of their own or charge passes between them. Moments or a larger reconstruction could open a gap and lower the energy.", "In the slab's middle the Fermi level lies 0.1 eV under the crystal's gap. In a thick crystal, charge would pass between the face and the inside and bend the bands, so the ionisation energy and the affinity may be too low by about as much.", "HSE06 was run on a mesh that is coarse for a slab with no gap, so its band edges are less sure.", "Another cut of this face gives 1.73 J/m², as the mean of its two sides.", "The remaining notes are on the crystal's structure and ground state.", "In r²SCAN, a gap as narrow as this crystal's is often half the real one, or less."]}, "run_times": {"this_property": ["The learned potential PET-OMat, first guess at the structure, which DFT may not use (8 atoms): 9 s on 4 vCPUs (Intel Xeon).", "The learned potential PET-OMat, screening and relaxations of candidate slabs, 3 runs (at most 128 atoms): from 60 s (1 face) to 5.8 min (13 faces) on 16 vCPUs (AMD EPYC), summing to 8.1 min.", "r²SCAN single point, 24 runs: from 11 s (48 atoms, 6 k-points, cell with vacuum) to 2.4 min (64 atoms, 66 k-points, cell with vacuum) on 16 vCPUs (AMD EPYC), summing to 18 min.", "r²SCAN single point, 11 runs: from 11 s (8 atoms, 252 k-points) to 87 s (8 atoms, 1,656 k-points) on 4 vCPUs (AMD EPYC), summing to 5.5 min.", "r²SCAN relaxation in a fixed cell, 14 runs (cell with vacuum): from 19 s (32 atoms, 16 k-points, 5 steps) to 2.7 min (64 atoms, 32 k-points, 6 steps) on 16 vCPUs (AMD EPYC), summing to 12 min.", "r²SCAN single point with band energies, 5 runs (cell with vacuum): from 40 s (48 atoms, 20 k-points, bands at 16 k-points) to 89 s (80 atoms, 15 k-points, bands at 17 k-points) on 16 vCPUs (AMD EPYC), summing to 5.7 min.", "r²SCAN single point with band energies (8 atoms, 147 k-points, bands at 1 k-point): 6 s on 4 vCPUs (AMD EPYC).", "HSE06 single point with band energies, 2 runs (8 atoms, 147 k-points, bands at 3 k-points): 18 to 21 s each on 16 vCPUs (AMD EPYC).", "HSE06 single point, 6 runs (cell with vacuum): from 39 s (24 atoms, 12 k-points) to 1.9 min (48 atoms, 8 k-points) on 16 vCPUs (AMD EPYC), summing to 7.6 min.", "Together these used 14 vCPU-hours.", "These runs were for 6 cuts of its faces together."]}}